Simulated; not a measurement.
{"material": "I4/mmm In(001) on P4/nmm HfSiS(001)", "family": "joints between two conductors", "design": {"substrate": "HfSiS", "film": "In", "fit": 1}, "method": "One abrupt interface between two stoichiometric slabs in vacuum, at 0 K, with the film strained to the substrate. Indices are on the axes of each space group's standard setting. Each crystal was relaxed beforehand in r²SCAN+rVV10 in VASP. The learned potential PET-MAD ranked its faces and endings, and with D3 chose the arrangement, and but for magnetic metals and some other magnets set the film's thinning and inner displacements and each slab's far face, which DFT holds as they are. r²SCAN+rVV10 in our DFT code (PAW, 480 eV, dipole correction) relaxed up to 6 Å on each side of the interface, and the same atoms of each slab alone, for up to three pairs of endings. The values are those of the pair with the highest work of separation less the cost of its two cuts, which is the potential's less what the bare slabs gain in DFT.", "check_against_measurements": {"summary": "The works were compared with published values for 30 pairs. The 6 pairs of solid elements, whose values rest on estimated surface energies, were 0.27 J/m² off (root mean square), but the 24 of a metal on a carbide, nitride or boride, mostly measured as liquid drops and then raised by 28% (the median by which the solid metals' calculated surface energies exceed their liquids' measured surface tensions), were 1.3 J/m² too high on average, and their differences hardly beat predicting none (1.15 against 1.26 J/m²). The work functions of 41 faces, nearly all of elements, were 0.31 eV off, and 0.11 eV too low on average. Works between other compounds, and the distance, are unchecked. About a fifth of the library was added after this comparison: most of its magnets, ordered alloys and semimetals, every crystal of over 24 atoms, and those with Pr, Nd or a noble gas.", "properties": {"work of separation": {"bar": "missed, with an error in a change of 1.18 J/m², against a bar of 0.45 and 1.44 for predicting no change", "least_change_taken_as_resolved": "1.45 J/m²"}, "contact potential": {"bar": "missed, with an error in a change of 0.41 eV, against a bar of 0.30 and 0.82 for predicting no change", "least_change_taken_as_resolved": "0.45 eV"}}}, "warnings": ["Nothing tests how far the two crystals would react in time, or whether this interface could be grown. Other faces, endings or oxygen contents can give very different values."], "caution": "Some of these results are doubtful; see the notes after them.", "substrate": {"formula": "HfSiS", "space_group": "P4/nmm", "face": "(001)", "cells_in_the_ending": 1, "outer_planes_before_relaxing": "S, Hf at 0.9 Å", "on_the_relaxed_bare_face": "each element's outermost atom lies at a depth of 0.0 Å for S, 1.0 Å for Hf and 3.1 Å for Si", "bare_work_function_eV": 4.73}, "film": {"formula": "In", "space_group": "I4/mmm", "face": "(001)", "cells_in_the_ending": 1, "outer_planes_before_relaxing": "In, In at 2.4 Å", "note": "The lattice lengths are the unstrained crystal's, and the bare levels the strained film's.", "bare_work_function_eV": 4.03}, "fit": "9 cells of In(001) on 8 of HfSiS(001), with [010] along [110], in 98.8 Å² and 141 atoms; the film is strained by +0.2% and +0.2% in the plane and −0.1% along its normal", "values": {"work_of_separation_J_per_m2": 0.45, "shortest_distance_across_A": 2.95, "contact_potential_eV": -0.7}, "standard_errors": {}, "definitions": {"work_of_separation_J_per_m2": "The energy to part the interface into two relaxed slabs, with the film still strained.", "shortest_distance_across_A": "The shortest distance between an atom of the substrate and one of the film.", "contact_potential_eV": "The film's work function less the substrate's, on the bare faces that join."}, "search": ["the learned potential PET-MAD, with D3's dispersion, relaxed 32 placings, and has a work of separation of 0.46 J/m² for this one", "HfSiS ends, before relaxing and in one cell of its face, in S, Hf at 0.9 Å"], "other_endings": [], "bonding": "shortest distance across 2.95 Å (In–S, the film's atom first); contacts within 1.17 times their covalent radii and 0.7 Å of both atoms' shortest: In–Hf 5.1 per nm² at 3.67–3.69 Å", "structure": {"cell_A": [[7.03, 7.03, 0.0], [-7.03, 7.03, 0.0], [0.0, 0.0, 40.32]], "symbols": "S Hf Si Si Hf S S Hf Si Si Hf S S Hf Si Si Hf S S Hf Si Si Hf S S Hf Si Si Hf S S Hf Si Si Hf S S Hf Si Si Hf S S Hf Si Si Hf S S Hf Si Si Hf S S Hf Si Si Hf S S Hf Si Si Hf S S Hf Si Si Hf S S Hf Si Si Hf S S Hf Si Si Hf S S Hf Si Si Hf S S Hf Si Si Hf S In In In In In In In In In In In In In In In In In In In In In In In In In In In In In In In In In In In In In In In In In In In In In", "substrate_atoms": 96, "positions_from_the_learned_potential_A": [[-1.76, 3.52, 7.01], [-3.51, 5.27, 7.99], [3.51, 10.55, 10.1], [-1.76, 5.27, 10.1], [-1.76, 3.51, 12.23], [-3.51, 5.27, 13.11], [-1.76, 3.51, 15.05], [-3.51, 5.27, 15.94], [-3.52, 3.52, 18.06], [-1.76, 5.27, 18.06], [-1.75, 3.51, 20.17], [-3.51, 5.27, 21.15], [-1.76, 7.03, 7.01], [-3.51, 8.79, 7.99], [-3.52, 7.03, 10.1], [-1.76, 8.79, 10.1], [-1.76, 7.03, 12.23], [-3.51, 8.79, 13.11], [-1.76, 7.03, 15.05], [-3.51, 8.79, 15.94], [-3.52, 7.03, 18.07], [-1.76, 8.79, 18.06], [-1.76, 7.03, 20.18], [-3.5, 8.79, 21.16], [-5.27, 7.03, 7.01], [0.0, 1.76, 7.99], [7.03, 7.03, 10.1], [1.76, 1.76, 10.1], [-5.27, 7.03, 12.23], [0.0, 1.76, 13.11], [-5.27, 7.03, 15.05], [0.0, 1.76, 15.94], [-7.03, 7.03, 18.07], [-5.27, 8.78, 18.07], [-5.27, 7.03, 20.2], [-0.01, 1.76, 21.15], [1.76, 3.52, 7.01], [0.0, 5.27, 7.99], [-0.0, 3.52, 10.1], [1.76, 5.27, 10.1], [1.76, 3.51, 12.23], [0.0, 5.27, 13.11], [1.76, 3.51, 15.05], [0.0, 5.27, 15.94], [-0.0, 3.52, 18.06], [1.76, 5.27, 18.06], [1.76, 3.51, 20.18], [-0.0, 5.27, 21.13], [1.76, 7.03, 7.01], [0.0, 8.79, 7.99], [-0.0, 7.03, 10.1], [1.76, 8.79, 10.1], [1.76, 7.03, 12.23], [0.0, 8.79, 13.11], [1.76, 7.03, 15.05], [0.0, 8.79, 15.94], [-0.0, 7.03, 18.06], [1.76, 8.79, 18.06], [1.76, 7.03, 20.15], [0.0, 8.79, 21.13], [1.76, 10.55, 7.01], [0.0, 12.3, 7.99], [-0.0, 10.55, 10.1], [1.76, 12.3, 10.1], [1.76, 10.54, 12.23], [-0.0, 12.3, 13.11], [1.76, 10.54, 15.05], [-0.0, 12.3, 15.94], [-0.0, 10.54, 18.06], [-5.27, 5.28, 18.07], [1.76, 10.55, 20.17], [-0.0, 12.29, 21.15], [-1.76, 10.55, 7.01], [3.51, 5.27, 7.99], [3.51, 3.52, 10.1], [5.27, 5.27, 10.1], [-1.76, 10.54, 12.23], [3.51, 5.27, 13.11], [-1.76, 10.54, 15.05], [3.51, 5.27, 15.94], [3.51, 3.51, 18.06], [5.27, 5.27, 18.06], [-1.76, 10.55, 20.17], [3.52, 5.27, 21.13], [5.27, 7.03, 7.01], [3.51, 8.79, 7.99], [3.51, 7.03, 10.1], [5.27, 8.79, 10.1], [5.27, 7.03, 12.23], [3.51, 8.79, 13.11], [5.27, 7.03, 15.05], [3.51, 8.79, 15.94], [3.52, 7.03, 18.06], [5.27, 8.79, 18.06], [5.28, 7.03, 20.18], [3.51, 8.79, 21.13], [-0.6, 11.75, 33.31], [1.74, 11.74, 30.95], [-0.61, 11.75, 28.6], [1.74, 11.78, 26.31], [-0.66, 11.62, 24.21], [-5.29, 7.06, 33.31], [-2.95, 7.06, 30.95], [-5.29, 7.06, 28.6], [-2.97, 7.06, 26.31], [-5.3, 7.07, 23.78], [-2.95, 9.4, 33.31], [-0.6, 9.4, 30.95], [-2.95, 9.4, 28.6], [-0.24, 9.04, 26.19], [-2.83, 9.46, 24.2], [1.74, 9.4, 33.31], [4.08, 9.4, 30.95], [1.74, 9.4, 28.6], [3.78, 9.09, 26.21], [1.77, 9.82, 23.58], [-2.95, 4.72, 33.31], [-0.6, 4.71, 30.95], [-2.95, 4.72, 28.6], [-0.29, 5.01, 26.21], [-2.9, 4.67, 24.18], [-0.6, 7.06, 33.31], [1.74, 7.06, 30.95], [-0.61, 7.06, 28.6], [1.78, 7.0, 24.79], [-1.04, 7.04, 23.58], [4.08, 7.06, 33.31], [6.43, 7.06, 30.95], [4.08, 7.06, 28.6], [6.46, 7.05, 26.3], [4.59, 7.03, 23.57], [-0.6, 2.37, 33.31], [1.74, 2.37, 30.95], [-0.61, 2.37, 28.6], [1.74, 2.31, 26.29], [-0.74, 2.49, 24.21], [1.74, 4.72, 33.31], [4.08, 4.71, 30.95], [1.74, 4.72, 28.6], [3.8, 4.98, 26.23], [1.75, 4.19, 23.57]], "relaxed_positions_A": [[-1.76, 3.52, 7.01], [-3.51, 5.27, 7.99], [3.51, 10.55, 10.1], [-1.76, 5.27, 10.1], [-1.76, 3.51, 12.23], [-3.51, 5.27, 13.11], [-1.76, 3.51, 15.05], [-3.51, 5.27, 15.94], [-3.52, 3.51, 18.1], [-1.76, 5.27, 18.1], [-1.76, 3.51, 20.21], [-3.5, 5.26, 21.23], [-1.76, 7.03, 7.01], [-3.51, 8.79, 7.99], [-3.52, 7.03, 10.1], [-1.76, 8.79, 10.1], [-1.76, 7.03, 12.23], [-3.51, 8.79, 13.11], [-1.76, 7.03, 15.05], [-3.51, 8.79, 15.94], [-3.52, 7.03, 18.11], [-1.76, 8.79, 18.1], [-1.75, 7.03, 20.21], [-3.5, 8.8, 21.24], [-5.27, 7.03, 7.01], [0.0, 1.76, 7.99], [7.03, 7.03, 10.1], [1.76, 1.76, 10.1], [-5.27, 7.03, 12.23], [0.0, 1.76, 13.11], [-5.27, 7.03, 15.05], [0.0, 1.76, 15.94], [-7.03, 7.03, 18.11], [-5.27, 8.78, 18.11], [-5.27, 7.03, 20.24], [-0.01, 1.77, 21.24], [1.76, 3.52, 7.01], [0.0, 5.27, 7.99], [-0.0, 3.52, 10.1], [1.76, 5.27, 10.1], [1.76, 3.51, 12.23], [0.0, 5.27, 13.11], [1.76, 3.51, 15.05], [0.0, 5.27, 15.94], [0.0, 3.52, 18.1], [1.76, 5.27, 18.09], [1.76, 3.52, 20.21], [0.01, 5.28, 21.23], [1.76, 7.03, 7.01], [0.0, 8.79, 7.99], [-0.0, 7.03, 10.1], [1.76, 8.79, 10.1], [1.76, 7.03, 12.23], [0.0, 8.79, 13.11], [1.76, 7.03, 15.05], [0.0, 8.79, 15.94], [-0.0, 7.03, 18.09], [1.76, 8.79, 18.09], [1.76, 7.03, 20.2], [0.01, 8.78, 21.23], [1.76, 10.55, 7.01], [0.0, 12.3, 7.99], [-0.0, 10.55, 10.1], [1.76, 12.3, 10.1], [1.76, 10.54, 12.23], [0.0, 12.3, 13.11], [1.76, 10.54, 15.05], [0.0, 12.3, 15.94], [0.0, 10.54, 18.1], [-5.27, 5.28, 18.11], [1.76, 10.54, 20.21], [-0.01, 12.29, 21.24], [-1.76, 10.55, 7.01], [3.51, 5.27, 7.99], [3.51, 3.52, 10.1], [5.27, 5.27, 10.1], [-1.76, 10.54, 12.23], [3.51, 5.27, 13.11], [-1.76, 10.54, 15.05], [3.51, 5.27, 15.94], [3.51, 3.52, 18.1], [5.27, 5.27, 18.1], [-1.76, 10.54, 20.21], [3.51, 5.28, 21.23], [5.27, 7.03, 7.01], [3.51, 8.79, 7.99], [3.51, 7.03, 10.1], [5.27, 8.79, 10.1], [5.27, 7.03, 12.23], [3.51, 8.79, 13.11], [5.27, 7.03, 15.05], [3.51, 8.79, 15.94], [3.52, 7.03, 18.09], [5.27, 8.79, 18.1], [5.27, 7.03, 20.21], [3.51, 8.78, 21.23], [-0.6, 11.73, 33.68], [1.75, 11.73, 31.33], [-0.6, 11.73, 28.97], [1.75, 11.77, 26.5], [-0.66, 11.66, 24.05], [-5.28, 7.05, 33.68], [-2.94, 7.04, 31.33], [-5.29, 7.05, 28.97], [-2.98, 7.04, 26.5], [-5.28, 7.05, 23.93], [-2.94, 9.39, 33.68], [-0.6, 9.39, 31.33], [-2.94, 9.39, 28.97], [-0.4, 9.2, 26.54], [-2.87, 9.46, 24.06], [1.75, 9.39, 33.68], [4.09, 9.39, 31.33], [1.74, 9.39, 28.97], [3.91, 9.2, 26.54], [1.75, 9.7, 23.78], [-2.94, 4.7, 33.68], [-0.6, 4.7, 31.33], [-2.94, 4.7, 28.97], [-0.41, 4.88, 26.54], [-2.87, 4.64, 24.05], [-0.6, 7.05, 33.68], [1.75, 7.04, 31.33], [-0.6, 7.05, 28.97], [1.76, 7.03, 25.44], [-0.9, 7.05, 23.78], [4.09, 7.05, 33.68], [6.43, 7.04, 31.33], [4.09, 7.05, 28.97], [6.48, 7.04, 26.5], [4.41, 7.04, 23.77], [-0.6, 2.36, 33.68], [1.75, 2.36, 31.33], [-0.6, 2.36, 28.97], [1.75, 2.31, 26.5], [-0.67, 2.43, 24.06], [1.75, 4.7, 33.68], [4.09, 4.7, 31.33], [1.74, 4.7, 28.97], [3.92, 4.88, 26.54], [1.75, 4.38, 23.77]], "largest_force_eV_per_A": 0.067}, "notes_on_the_results": {"warnings": ["HfSiS has few states at its Fermi level, which its faces, strain or doping can therefore move, and it's calculated without spin–orbit coupling.", "The calculated cell of In differs in shape from its measured one by over 5%, so the fit and the strains may not be the real crystal's."]}, "run_times": ["structure search with the learned potential PET-MAD and D3 (141 atoms): 189 s on 16 vCPUs (AMD EPYC).", "r²SCAN+rVV10 relaxation of a slab in our DFT code, 3 runs (45 to 141 atoms): 57 to 720 s each on 16 vCPUs (AMD EPYC, Intel Xeon).", "r²SCAN+rVV10 single point of a slab in our DFT code (141 atoms): 449 s on 60 vCPUs (AMD EPYC).", "r²SCAN+rVV10 single point of a slab in our DFT code, 2 runs (45 to 96 atoms): 102 to 150 s each on 16 vCPUs (AMD EPYC)."]}